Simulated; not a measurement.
{"formula": "NaScP2O7", "space_group": "P2_1/c", "property": "band gap", "method": {"name": "HSE06, without phonons or spin–orbit coupling, but for the values that name the coupling", "program": "dft"}, "notes": ["Coordinates of k are in the reciprocal axes of the conventional cell."], "values": {"band_gap_eV": 7.14, "gap_type": "direct", "valence_top_at": "Γ", "conduction_bottom_at": "Γ", "least_direct_gap_eV": 7.14, "band_gap_with_spin_orbit_eV": 7.14}, "structure": {"cell": {"a": 8.863, "b": 5.292, "c": 13.38, "beta": 115.68}, "sites": [["Na", "4e", 0.0472, 0.23, 0.1912], ["Sc", "4e", 0.239, 0.2382, 0.9723], ["P", "4e", 0.1804, 0.7225, 0.1166], ["P", "4e", 0.3318, 0.7454, 0.3525], ["O", "4e", 0.0244, 0.7239, 0.6342], ["O", "4e", 0.1879, 0.0546, 0.5885], ["O", "4e", 0.2008, 0.5996, 0.5355], ["O", "4e", 0.2258, 0.5399, 0.865], ["O", "4e", 0.2459, 0.0079, 0.8456], ["O", "4e", 0.3354, 0.7178, 0.7341], ["O", "4e", 0.4885, 0.2448, 0.5633]], "relaxed_in": "r²SCAN", "starting_structure": "a measured one from the Crystallography Open Database"}, "ground_state": {"method": "r²SCAN", "program": "dft", "energy_above_hull_meV_per_atom": 0, "band_gap_eV": 5.63, "magnetic_order": "none"}, "notes_on_the_results": {"notes": ["The conduction bands are as low at a point near k = (0, 0.14, 0), to within 0.01 eV.", "Spin–orbit coupling doesn't change the gap in r²SCAN on this structure, and so is taken not to change HSE06's."], "on_the_method": {"known_error": "In our tests on 19 crystals other than halides to which it gave over 6 eV, HSE06 missed the measured gap, mostly an edge of absorption, by 0.65 eV on average, and was usually too narrow."}}, "run_times": {"this_property": ["HSE06 single point with band energies (44 atoms, 12 k-points, bands at 7 k-points): 45 s on 16 vCPUs (AMD EPYC).", "r²SCAN+SOC single point with band energies (44 atoms, 18 k-points, with a search for the band edges over many further k-points): 36 s on 16 vCPUs (AMD EPYC).", "Together these used 22 vCPU-minutes.", "Of these, the runs added for a study of the band edges with spin–orbit coupling (methods run: r²SCAN+SOC) used 9.6 vCPU-minutes.", "A calculation may also rest on runs that weren't added for it."]}}